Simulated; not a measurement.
{"material": "amorphous Y₀.₉Ga₀.₁O₁.₅ on 4H-SiC", "family": "amorphous insulators on GaN and silicon carbide", "design": {"channel": "4H-SiC", "host": "Y", "guest": "Ga", "share": 0.1, "nitrogen": 0}, "what": "one periodic stack of amorphous Y₀.₉Ga₀.₁O₁.₅ and 4H-SiC(0001), with two interfaces", "formula": "Ga4Y34C120H24O69Si120", "method": "Quenched from the melt with the learned potential PET-MAD, and partly relaxed in r²SCAN with the channel's inner planes held. The barriers use this stack's line-up, HSE06 edges for the channel, and dielectric-dependent PBE0 edges for the vibrating glass. The channel is two mirrored halves, whose backs are capped with hydrogen and face each other across a gap.", "check_against_measurements": {"summary": "Barriers for holes were compared with 18 photoemission values from three groups, mostly of simple oxides on GaN. A change of insulator within one group's values was 0.63 eV off, against 1.03 eV for predicting no change, but among the metal oxides alone it was hardly better than predicting no change. Barriers for electrons failed the same check (1.6 eV off, no better than no change), and oxynitrides, the interface's own dipole and the other properties are unchecked.", "properties": {"barrier for holes": {"bar": "missed, with an error in a change of 0.63 eV, where 0.5 was allowed and predicting no change gives 1.03", "least_change_taken_as_resolved": "0.65 eV"}}, "failed": {"barrier for electrons": "an error in a change of 1.63 eV, against a bar of 0.50 and 1.60 for predicting no change"}}, "known_limit": "Against 12 measured cases on GaN and SiC, ten of this method's conduction edges were within about 0.8 eV, as often high as low. MgO's was about 3 eV too low, and that of an oxide of Al and Ti 1.5 eV too high. So a change in the barrier for electrons between insulators was no better than predicting none.", "caveats": ["By our own rule, a cell is partly crystallised if its cations' strongest Bragg peak is over half a perfect crystal's. Glassy ones have 0.15 to 0.4 of it, and some lie between.", "The hybrid's gaps of these glasses can miss those of real films by about 2 eV either way. Silica's is 9.9 eV against a measured 8.9 (Afanas'ev and Stesmans, 2000), and MgO's barriers on GaN are 2.3 eV for holes and 0.1 for electrons, against a measured 1.2 and 2.8 (Supardan and colleagues, 2019)."], "quench_ps": 13.8, "partly_crystallised": false, "strongest_bragg_peak_of_the_cations": 0.22, "barriers_ev": {"electrons": -0.043, "holes": 2.582}, "r2scan_gap_at_one_k_point_ev": 2.248, "largest_force_left_ev_angstrom": 0.116, "structure_from_learned_potential": {"lattice_angstrom": [[9.228, 5.328, 0.0], [-9.228, 5.328, 0.0], [0.0, 0.0, 46.777]], "sites_fractional": [["Si", 0.0008, 0.5028, 0.5852], ["Si", 0.1626, 0.8314, 0.5863], ["Si", 0.001, 0.9999, 0.5886], ["Si", 0.1704, 0.3352, 0.5869], ["Si", 0.3352, 0.6717, 0.5857], ["Si", 0.3398, 0.1698, 0.587], ["Si", 0.5002, 0.4992, 0.5845], ["Si", 0.6674, 0.8376, 0.5865], ["Si", 0.5007, 0.0002, 0.5854], ["Si", 0.6709, 0.3293, 0.5848], ["Si", 0.8307, 0.6651, 0.5868], ["Si", 0.8397, 0.1698, 0.5854], ["C", 0.1676, 0.6684, 0.5722], ["C", 0.3324, 0.9998, 0.5732], ["C", 0.1691, 0.1674, 0.5742], ["C", 0.3334, 0.5019, 0.5728], ["C", 0.5011, 0.8346, 0.5721], ["C", 0.5035, 0.3335, 0.572], ["C", 0.6669, 0.6689, 0.573], ["C", 0.8368, 0.0012, 0.5731], ["C", 0.6696, 0.1634, 0.5717], ["C", 0.8341, 0.5014, 0.5722], ["C", 0.9974, 0.8329, 0.5734], ["C", 0.005, 0.3369, 0.5726], ["Si", 0.1668, 0.6671, 0.532], ["Si", 0.3328, 0.0, 0.5324], ["Si", 0.1668, 0.1666, 0.5329], ["Si", 0.3328, 0.5001, 0.5321], ["Si", 0.5003, 0.8336, 0.5319], ["Si", 0.5003, 0.333, 0.5319], ["Si", 0.667, 0.6674, 0.5323], ["Si", 0.8341, 1.0, 0.5325], ["Si", 0.6671, 0.1657, 0.5317], ["Si", 0.8334, 0.5006, 0.532], ["Si", 0.9993, 0.8334, 0.5326], ["Si", 0.0011, 0.3339, 0.5321], ["C", 0.1667, 0.5, 0.5187], ["C", 0.3333, 0.8333, 0.5187], ["C", 0.1667, 1.0, 0.5187], ["C", 0.3333, 0.3333, 0.5187], ["C", 0.5, 0.6667, 0.5187], ["C", 0.5, 0.1667, 0.5187], ["C", 0.6667, 0.5, 0.5187], ["C", 0.8333, 0.8333, 0.5187], ["C", 0.6667, 1.0, 0.5187], ["C", 0.8333, 0.3333, 0.5187], ["C", 0.0, 0.6667, 0.5187], ["C", 0.0, 0.1667, 0.5187], ["Si", 0.1667, 0.5, 0.4782], ["Si", 0.3333, 0.8333, 0.4782], ["Si", 0.1667, 1.0, 0.4782], ["Si", 0.3333, 0.3333, 0.4782], ["Si", 0.5, 0.6667, 0.4782], ["Si", 0.5, 0.1667, 0.4782], ["Si", 0.6667, 0.5, 0.4782], ["Si", 0.8333, 0.8333, 0.4782], ["Si", 0.6667, 1.0, 0.4782], ["Si", 0.8333, 0.3333, 0.4782], ["Si", 0.0, 0.6667, 0.4782], ["Si", 0.0, 0.1667, 0.4782], ["C", 0.1667, 0.6667, 0.4647], ["C", 0.3333, 0.0, 0.4647], ["C", 0.1667, 0.1667, 0.4647], ["C", 0.3333, 0.5, 0.4647], ["C", 0.5, 0.8333, 0.4647], ["C", 0.5, 0.3333, 0.4647], ["C", 0.6667, 0.6667, 0.4647], ["C", 0.8333, 0.0, 0.4647], ["C", 0.6667, 0.1667, 0.4647], ["C", 0.8333, 0.5, 0.4647], ["C", 0.0, 0.8333, 0.4647], ["C", 0.0, 0.3333, 0.4647], ["Si", 0.1667, 0.6667, 0.4244], ["Si", 0.3333, 0.0, 0.4244], ["Si", 0.1667, 0.1667, 0.4244], ["Si", 0.3333, 0.5, 0.4244], ["Si", 0.5, 0.8333, 0.4244], ["Si", 0.5, 0.3333, 0.4244], ["Si", 0.6667, 0.6667, 0.4244], ["Si", 0.8333, 0.0, 0.4244], ["Si", 0.6667, 0.1667, 0.4244], ["Si", 0.8333, 0.5, 0.4244], ["Si", 0.0, 0.8333, 0.4244], ["Si", 0.0, 0.3333, 0.4244], ["C", 1.0, 0.5, 0.411], ["C", 0.1667, 0.8333, 0.411], ["C", 0.0, 0.0, 0.411], ["C", 0.1667, 0.3333, 0.411], ["C", 0.3333, 0.6667, 0.411], ["C", 0.3333, 0.1667, 0.411], ["C", 0.5, 0.5, 0.411], ["C", 0.6667, 0.8333, 0.411], ["C", 0.5, 1.0, 0.411], ["C", 0.6667, 0.3333, 0.411], ["C", 0.8333, 0.6667, 0.411], ["C", 0.8333, 0.1667, 0.411], ["Si", 1.0, 0.5, 0.3705], ["Si", 0.1667, 0.8333, 0.3705], ["Si", 0.0, 0.0, 0.3705], ["Si", 0.1667, 0.3333, 0.3705], ["Si", 0.3333, 0.6667, 0.3705], ["Si", 0.3333, 0.1667, 0.3705], ["Si", 0.5, 0.5, 0.3705], ["Si", 0.6667, 0.8333, 0.3705], ["Si", 0.5, 1.0, 0.3705], ["Si", 0.6667, 0.3333, 0.3705], ["Si", 0.8333, 0.6667, 0.3705], ["Si", 0.8333, 0.1667, 0.3705], ["C", 0.1667, 0.6667, 0.3571], ["C", 0.3333, 0.0, 0.3571], ["C", 0.1667, 0.1667, 0.3571], ["C", 0.3333, 0.5, 0.3571], ["C", 0.5, 0.8333, 0.3571], ["C", 0.5, 0.3333, 0.3571], ["C", 0.6667, 0.6667, 0.3571], ["C", 0.8333, 0.0, 0.3571], ["C", 0.6667, 0.1667, 0.3571], ["C", 0.8333, 0.5, 0.3571], ["C", 0.0, 0.8333, 0.3571], ["C", 0.0, 0.3333, 0.3571], ["H", 0.1667, 0.6667, 0.3342], ["H", 0.3333, 0.0, 0.3342], ["H", 0.1667, 0.1667, 0.3342], ["H", 0.3333, 0.5, 0.3342], ["H", 0.5, 0.8333, 0.3342], ["H", 0.5, 0.3333, 0.3342], ["H", 0.6667, 0.6667, 0.3342], ["H", 0.8333, 0.0, 0.3342], ["H", 0.6667, 0.1667, 0.3342], ["H", 0.8333, 0.5, 0.3342], ["H", 0.0, 0.8333, 0.3342], ["H", 0.0, 0.3333, 0.3342], ["Si", 0.9985, 0.5036, 0.0007], ["Si", 0.1645, 0.833, 0.9995], ["Si", 0.9992, 0.0023, 0.0074], ["Si", 0.1664, 0.34, 0.9984], ["Si", 0.3351, 0.6704, 0.9994], ["Si", 0.3382, 0.1696, 0.9988], ["Si", 0.5007, 0.5015, 0.9983], ["Si", 0.6634, 0.839, 0.0001], ["Si", 0.4989, 0.0035, 0.998], ["Si", 0.6697, 0.3368, 0.9998], ["Si", 0.8279, 0.6701, 0.9999], ["Si", 0.835, 0.1734, 0.9986], ["C", 0.167, 0.6692, 0.0136], ["C", 0.3313, 0.0008, 0.0127], ["C", 0.1684, 0.171, 0.0116], ["C", 0.3344, 0.5019, 0.0128], ["C", 0.4981, 0.8376, 0.0133], ["C", 0.5006, 0.3358, 0.0132], ["C", 0.6634, 0.6703, 0.0132], ["C", 0.8333, 0.0042, 0.0135], ["C", 0.6664, 0.1677, 0.013], ["C", 0.8337, 0.5058, 0.0136], ["C", 0.9987, 0.8346, 0.0137], ["C", 0.0005, 0.337, 0.0134], ["Si", 0.1673, 0.6672, 0.0537], ["Si", 0.3339, 0.0002, 0.0532], ["Si", 0.168, 0.1685, 0.0539], ["Si", 0.3337, 0.5007, 0.0532], ["Si", 0.4991, 0.8339, 0.0535], ["Si", 0.5003, 0.3338, 0.0534], ["Si", 0.6651, 0.6664, 0.0535], ["Si", 0.8326, 0.0007, 0.0545], ["Si", 0.6664, 0.1667, 0.0532], ["Si", 0.8331, 0.5006, 0.0537], ["Si", 0.9997, 0.8326, 0.0546], ["Si", 0.0001, 0.3344, 0.0535], ["C", 0.1667, 0.5, 0.0672], ["C", 0.3333, 0.8333, 0.0672], ["C", 0.1667, 1.0, 0.0672], ["C", 0.3333, 0.3333, 0.0672], ["C", 0.5, 0.6667, 0.0672], ["C", 0.5, 0.1667, 0.0672], ["C", 0.6667, 0.5, 0.0672], ["C", 0.8333, 0.8333, 0.0672], ["C", 0.6667, 1.0, 0.0672], ["C", 0.8333, 0.3333, 0.0672], ["C", 0.0, 0.6667, 0.0672], ["C", 0.0, 0.1667, 0.0672], ["Si", 0.1667, 0.5, 0.1077], ["Si", 0.3333, 0.8333, 0.1077], ["Si", 0.1667, 1.0, 0.1077], ["Si", 0.3333, 0.3333, 0.1077], ["Si", 0.5, 0.6667, 0.1077], ["Si", 0.5, 0.1667, 0.1077], ["Si", 0.6667, 0.5, 0.1077], ["Si", 0.8333, 0.8333, 0.1077], ["Si", 0.6667, 1.0, 0.1077], ["Si", 0.8333, 0.3333, 0.1077], ["Si", 0.0, 0.6667, 0.1077], ["Si", 0.0, 0.1667, 0.1077], ["C", 0.1667, 0.6667, 0.1211], ["C", 0.3333, 0.0, 0.1211], ["C", 0.1667, 0.1667, 0.1211], ["C", 0.3333, 0.5, 0.1211], ["C", 0.5, 0.8333, 0.1211], ["C", 0.5, 0.3333, 0.1211], ["C", 0.6667, 0.6667, 0.1211], ["C", 0.8333, 0.0, 0.1211], ["C", 0.6667, 0.1667, 0.1211], ["C", 0.8333, 0.5, 0.1211], ["C", 0.0, 0.8333, 0.1211], ["C", 0.0, 0.3333, 0.1211], ["Si", 0.1667, 0.6667, 0.1615], ["Si", 0.3333, 0.0, 0.1615], ["Si", 0.1667, 0.1667, 0.1615], ["Si", 0.3333, 0.5, 0.1615], ["Si", 0.5, 0.8333, 0.1615], ["Si", 0.5, 0.3333, 0.1615], ["Si", 0.6667, 0.6667, 0.1615], ["Si", 0.8333, 0.0, 0.1615], ["Si", 0.6667, 0.1667, 0.1615], ["Si", 0.8333, 0.5, 0.1615], ["Si", 0.0, 0.8333, 0.1615], ["Si", 0.0, 0.3333, 0.1615], ["C", 1.0, 0.5, 0.1748], ["C", 0.1667, 0.8333, 0.1748], ["C", 0.0, 0.0, 0.1748], ["C", 0.1667, 0.3333, 0.1748], ["C", 0.3333, 0.6667, 0.1748], ["C", 0.3333, 0.1667, 0.1748], ["C", 0.5, 0.5, 0.1748], ["C", 0.6667, 0.8333, 0.1748], ["C", 0.5, 1.0, 0.1748], ["C", 0.6667, 0.3333, 0.1748], ["C", 0.8333, 0.6667, 0.1748], ["C", 0.8333, 0.1667, 0.1748], ["Si", 1.0, 0.5, 0.2153], ["Si", 0.1667, 0.8333, 0.2153], ["Si", 0.0, 0.0, 0.2153], ["Si", 0.1667, 0.3333, 0.2153], ["Si", 0.3333, 0.6667, 0.2153], ["Si", 0.3333, 0.1667, 0.2153], ["Si", 0.5, 0.5, 0.2153], ["Si", 0.6667, 0.8333, 0.2153], ["Si", 0.5, 1.0, 0.2153], ["Si", 0.6667, 0.3333, 0.2153], ["Si", 0.8333, 0.6667, 0.2153], ["Si", 0.8333, 0.1667, 0.2153], ["C", 0.1667, 0.6667, 0.2288], ["C", 0.3333, 0.0, 0.2288], ["C", 0.1667, 0.1667, 0.2288], ["C", 0.3333, 0.5, 0.2288], ["C", 0.5, 0.8333, 0.2288], ["C", 0.5, 0.3333, 0.2288], ["C", 0.6667, 0.6667, 0.2288], ["C", 0.8333, 0.0, 0.2288], ["C", 0.6667, 0.1667, 0.2288], ["C", 0.8333, 0.5, 0.2288], ["C", 0.0, 0.8333, 0.2288], ["C", 0.0, 0.3333, 0.2288], ["H", 0.1667, 0.6667, 0.2517], ["H", 0.3333, 0.0, 0.2517], ["H", 0.1667, 0.1667, 0.2517], ["H", 0.3333, 0.5, 0.2517], ["H", 0.5, 0.8333, 0.2517], ["H", 0.5, 0.3333, 0.2517], ["H", 0.6667, 0.6667, 0.2517], ["H", 0.8333, 0.0, 0.2517], ["H", 0.6667, 0.1667, 0.2517], ["H", 0.8333, 0.5, 0.2517], ["H", 0.0, 0.8333, 0.2517], ["H", 0.0, 0.3333, 0.2517], ["O", 0.011, 0.6407, 0.7651], ["O", 0.8978, 0.7431, 0.6886], ["Y", 0.1866, 0.1406, 0.6531], ["O", 0.3465, 0.1719, 0.9641], ["Y", 0.5868, 0.8998, 0.7175], ["O", 0.3574, 0.0151, 0.8405], ["Y", 0.827, 0.0001, 0.7745], ["O", 0.34, 0.6831, 0.621], ["O", 0.3268, 0.8302, 0.7281], ["O", 0.3797, 0.8869, 0.9024], ["O", 0.148, 0.58, 0.9141], ["Y", 0.3695, 0.0616, 0.7116], ["O", 0.6891, 0.6021, 0.7863], ["O", 0.5975, 0.8955, 0.7904], ["Y", 0.5299, 0.1988, 0.8702], ["Y", 0.8391, 0.3657, 0.8346], ["O", 0.8226, 0.6596, 0.6224], ["Y", 0.1931, 0.8307, 0.8668], ["O", 0.4922, 0.4919, 0.6193], ["Y", 0.3211, 0.8589, 0.6504], ["O", 0.1733, 0.641, 0.6715], ["O", 0.3757, 0.1761, 0.9041], ["Y", 0.964, 0.4051, 0.7688], ["O", 0.5321, 0.1993, 0.741], ["O", 0.2251, 0.5581, 0.766], ["O", 0.3557, 0.1817, 0.6222], ["Y", 0.0054, 0.3577, 0.6501], ["O", 0.2052, 0.9525, 0.6745], ["O", 0.6686, 0.1431, 0.842], ["Y", 0.6404, 0.7038, 0.9347], ["O", 0.1268, 0.9194, 0.7362], ["Ga", 0.1896, 0.8001, 0.7559], ["Y", 0.53, 0.0411, 0.8068], ["Y", 0.1768, 0.9959, 0.8091], ["O", 0.4593, 0.6279, 0.9008], ["O", 0.755, 0.92, 0.9103], ["Y", 0.2204, 0.5861, 0.7158], ["O", 0.6927, 0.4873, 0.7324], ["Y", 0.6808, 0.0595, 0.9326], ["Y", 0.8438, 0.6874, 0.8241], ["O", 0.5091, 0.017, 0.6837], ["Y", 0.5283, 0.329, 0.9356], ["O", 0.2768, 0.868, 0.791], ["O", 0.651, 0.2254, 0.9088], ["Ga", 0.3329, 0.697, 0.8993], ["O", 0.1447, 0.8254, 0.9649], ["O", 0.0405, 0.8951, 0.8474], ["Y", 0.9705, 0.6397, 0.6542], ["Y", 0.7532, 0.773, 0.6559], ["Y", 0.4915, 0.4645, 0.7123], ["O", 0.7268, 0.7578, 0.8507], ["O", 0.031, 0.2178, 0.7625], ["Y", 0.6819, 0.0488, 0.6498], ["O", 0.5115, 0.5021, 0.9631], ["O", 0.1777, 0.3404, 0.6235], ["O", 0.7804, 0.4416, 0.6719], ["Y", 0.2978, 0.9849, 0.9331], ["O", 0.3313, 0.2175, 0.798], ["O", 0.0878, 0.8484, 0.9063], ["Y", 0.5671, 0.3606, 0.7757], ["O", 0.6814, 0.4274, 0.844], ["O", 0.6687, 0.8512, 0.6215], ["O", 0.8279, 0.6853, 0.9655], ["O", 0.0051, 0.5108, 0.9655], ["Y", 0.9795, 0.2035, 0.7143], ["O", 0.8382, 0.1709, 0.9646], ["Y", 0.2091, 0.6304, 0.8138], ["O", 0.0057, 0.0013, 0.6238], ["O", 0.3304, 0.6646, 0.9645], ["O", 0.8581, 0.1824, 0.6203], ["Y", 0.3594, 0.5354, 0.6492], ["Ga", 0.0526, 0.9092, 0.6999], ["O", 0.4969, 0.9941, 0.6205], ["O", 0.4501, 0.6515, 0.7207], ["O", 0.6635, 0.8591, 0.9661], ["Y", 0.8895, 0.8614, 0.8862], ["O", 0.8432, 0.2159, 0.6795], ["Y", 0.5128, 0.6646, 0.7713], ["O", 0.1493, 0.8171, 0.6212], ["Y", 0.4997, 0.6412, 0.8542], ["O", 0.6765, 0.3124, 0.6187], ["O", 0.3191, 0.6993, 0.8571], ["O", 0.1657, 0.3501, 0.9637], ["Y", 0.9645, 0.6558, 0.9344], ["O", 0.6799, 0.3439, 0.9657], ["O", 0.1931, 0.3913, 0.6834], ["O", 0.4158, 0.4311, 0.757], ["Y", 0.8486, 0.7054, 0.7501], ["O", 0.9981, 0.5061, 0.6202], ["O", 0.0512, 0.3961, 0.8118], ["Y", 0.2335, 0.3527, 0.7872], ["O", 0.7454, 0.3067, 0.7902], ["O", 0.7659, 0.1042, 0.7365], ["Ga", 0.1661, 0.5085, 0.9487], ["O", 0.4096, 0.2634, 0.6845], ["O", 0.0393, 0.0674, 0.6912], ["Y", 0.7423, 0.3162, 0.7107], ["O", 0.3884, 0.5609, 0.8127], ["O", 0.9791, 0.4155, 0.7225], ["O", 0.7846, 0.6542, 0.9091], ["O", 0.0207, 0.6289, 0.8361], ["O", 0.4919, 0.0056, 0.963], ["O", 0.9467, 0.8836, 0.7893], ["Y", 0.5724, 0.3763, 0.6479], ["O", 0.6952, 0.9026, 0.68], ["O", 0.7234, 0.8203, 0.7452], ["O", 0.5621, 0.5725, 0.6706]]}, "structure_after_r2scan": {"lattice_angstrom": [[9.228, 5.328, 0.0], [-9.228, 5.328, 0.0], [0.0, 0.0, 46.777]], "sites_fractional": [["Si", 0.0003, 0.5013, 0.585], ["Si", 0.1627, 0.83, 0.5861], ["Si", 0.0008, 0.9989, 0.5881], ["Si", 0.1688, 0.3336, 0.5867], ["Si", 0.3355, 0.6703, 0.5856], ["Si", 0.3389, 0.1691, 0.587], ["Si", 0.5003, 0.4989, 0.5847], ["Si", 0.6676, 0.8363, 0.5863], ["Si", 0.5003, 0.9992, 0.5855], ["Si", 0.6703, 0.3291, 0.5845], ["Si", 0.8311, 0.6642, 0.5865], ["Si", 0.8378, 0.1682, 0.5853], ["C", 0.1678, 0.6671, 0.5722], ["C", 0.3322, 0.9992, 0.5734], ["C", 0.1687, 0.1667, 0.5741], ["C", 0.3331, 0.5007, 0.5729], ["C", 0.5013, 0.8339, 0.5721], ["C", 0.5028, 0.3332, 0.5721], ["C", 0.6668, 0.6679, 0.573], ["C", 0.8363, 0.0005, 0.573], ["C", 0.6685, 0.1628, 0.5717], ["C", 0.834, 0.5005, 0.5721], ["C", 0.9979, 0.8322, 0.5733], ["C", 0.0036, 0.3352, 0.5726], ["Si", 0.1669, 0.6668, 0.532], ["Si", 0.3329, 0.9999, 0.5325], ["Si", 0.1668, 0.1664, 0.5328], ["Si", 0.3327, 0.4999, 0.5322], ["Si", 0.5003, 0.8335, 0.532], ["Si", 0.5002, 0.333, 0.532], ["Si", 0.667, 0.6671, 0.5323], ["Si", 0.834, 0.9998, 0.5325], ["Si", 0.6668, 0.1654, 0.5318], ["Si", 0.8334, 0.5005, 0.5319], ["Si", 0.9993, 0.8332, 0.5326], ["Si", 0.0009, 0.3336, 0.5321], ["C", 0.1667, 0.5, 0.5187], ["C", 0.3333, 0.8333, 0.5187], ["C", 0.1667, 1.0, 0.5187], ["C", 0.3333, 0.3333, 0.5187], ["C", 0.5, 0.6667, 0.5187], ["C", 0.5, 0.1667, 0.5187], ["C", 0.6667, 0.5, 0.5187], ["C", 0.8333, 0.8333, 0.5187], ["C", 0.6667, 1.0, 0.5187], ["C", 0.8333, 0.3333, 0.5187], ["C", 0.0, 0.6667, 0.5187], ["C", 0.0, 0.1667, 0.5187], ["Si", 0.1667, 0.5, 0.4782], ["Si", 0.3333, 0.8333, 0.4782], ["Si", 0.1667, 1.0, 0.4782], ["Si", 0.3333, 0.3333, 0.4782], ["Si", 0.5, 0.6667, 0.4782], ["Si", 0.5, 0.1667, 0.4782], ["Si", 0.6667, 0.5, 0.4782], ["Si", 0.8333, 0.8333, 0.4782], ["Si", 0.6667, 1.0, 0.4782], ["Si", 0.8333, 0.3333, 0.4782], ["Si", 0.0, 0.6667, 0.4782], ["Si", 0.0, 0.1667, 0.4782], ["C", 0.1667, 0.6667, 0.4647], ["C", 0.3333, 0.0, 0.4647], ["C", 0.1667, 0.1667, 0.4647], ["C", 0.3333, 0.5, 0.4647], ["C", 0.5, 0.8333, 0.4647], ["C", 0.5, 0.3333, 0.4647], ["C", 0.6667, 0.6667, 0.4647], ["C", 0.8333, 0.0, 0.4647], ["C", 0.6667, 0.1667, 0.4647], ["C", 0.8333, 0.5, 0.4647], ["C", 0.0, 0.8333, 0.4647], ["C", 0.0, 0.3333, 0.4647], ["Si", 0.1667, 0.6667, 0.4244], ["Si", 0.3333, 0.0, 0.4244], ["Si", 0.1667, 0.1667, 0.4244], ["Si", 0.3333, 0.5, 0.4244], ["Si", 0.5, 0.8333, 0.4244], ["Si", 0.5, 0.3333, 0.4244], ["Si", 0.6667, 0.6667, 0.4244], ["Si", 0.8333, 0.0, 0.4244], ["Si", 0.6667, 0.1667, 0.4244], ["Si", 0.8333, 0.5, 0.4244], ["Si", 0.0, 0.8333, 0.4244], ["Si", 0.0, 0.3333, 0.4244], ["C", 1.0, 0.5, 0.411], ["C", 0.1667, 0.8333, 0.411], ["C", 0.0, 0.0, 0.411], ["C", 0.1667, 0.3333, 0.411], ["C", 0.3333, 0.6667, 0.411], ["C", 0.3333, 0.1667, 0.411], ["C", 0.5, 0.5, 0.411], ["C", 0.6667, 0.8333, 0.411], ["C", 0.5, 1.0, 0.411], ["C", 0.6667, 0.3333, 0.411], ["C", 0.8333, 0.6667, 0.411], ["C", 0.8333, 0.1667, 0.411], ["Si", 1.0, 0.5, 0.3705], ["Si", 0.1667, 0.8333, 0.3705], ["Si", 0.0, 0.0, 0.3705], ["Si", 0.1667, 0.3333, 0.3705], ["Si", 0.3333, 0.6667, 0.3705], ["Si", 0.3333, 0.1667, 0.3705], ["Si", 0.5, 0.5, 0.3705], ["Si", 0.6667, 0.8333, 0.3705], ["Si", 0.5, 1.0, 0.3705], ["Si", 0.6667, 0.3333, 0.3705], ["Si", 0.8333, 0.6667, 0.3705], ["Si", 0.8333, 0.1667, 0.3705], ["C", 0.1667, 0.6667, 0.3571], ["C", 0.3333, 0.0, 0.3571], ["C", 0.1667, 0.1667, 0.3571], ["C", 0.3333, 0.5, 0.3571], ["C", 0.5, 0.8333, 0.3571], ["C", 0.5, 0.3333, 0.3571], ["C", 0.6667, 0.6667, 0.3571], ["C", 0.8333, 0.0, 0.3571], ["C", 0.6667, 0.1667, 0.3571], ["C", 0.8333, 0.5, 0.3571], ["C", 0.0, 0.8333, 0.3571], ["C", 0.0, 0.3333, 0.3571], ["H", 0.1667, 0.6667, 0.3342], ["H", 0.3333, 0.0, 0.3342], ["H", 0.1667, 0.1667, 0.3342], ["H", 0.3333, 0.5, 0.3342], ["H", 0.5, 0.8333, 0.3342], ["H", 0.5, 0.3333, 0.3342], ["H", 0.6667, 0.6667, 0.3342], ["H", 0.8333, 0.0, 0.3342], ["H", 0.6667, 0.1667, 0.3342], ["H", 0.8333, 0.5, 0.3342], ["H", 0.0, 0.8333, 0.3342], ["H", 0.0, 0.3333, 0.3342], ["Si", 0.9986, 0.5023, 0.0007], ["Si", 0.1642, 0.832, 0.9997], ["Si", 0.9991, 0.0016, 0.0072], ["Si", 0.166, 0.3386, 0.9984], ["Si", 0.335, 0.6692, 0.9994], ["Si", 0.3375, 0.1679, 0.9988], ["Si", 0.5001, 0.4997, 0.9984], ["Si", 0.6632, 0.8374, 0.0002], ["Si", 0.4985, 0.002, 0.9982], ["Si", 0.6703, 0.3361, 0.9997], ["Si", 0.8284, 0.6698, 0.0], ["Si", 0.8348, 0.1715, 0.9988], ["C", 0.167, 0.6682, 0.0134], ["C", 0.3312, 0.9998, 0.0126], ["C", 0.1685, 0.1703, 0.0116], ["C", 0.3343, 0.5009, 0.0127], ["C", 0.4981, 0.8365, 0.0133], ["C", 0.5006, 0.3344, 0.0129], ["C", 0.6632, 0.6689, 0.0131], ["C", 0.8329, 0.0028, 0.0136], ["C", 0.6663, 0.167, 0.0129], ["C", 0.8339, 0.505, 0.0134], ["C", 0.9988, 0.8341, 0.0138], ["C", 0.0001, 0.3357, 0.0133], ["Si", 0.1674, 0.6671, 0.0536], ["Si", 0.3338, 0.9998, 0.0532], ["Si", 0.1677, 0.1681, 0.0539], ["Si", 0.3336, 0.5004, 0.0531], ["Si", 0.499, 0.8335, 0.0534], ["Si", 0.5003, 0.3334, 0.0532], ["Si", 0.665, 0.6661, 0.0534], ["Si", 0.8325, 0.0003, 0.0545], ["Si", 0.6663, 0.1666, 0.0532], ["Si", 0.8331, 0.5005, 0.0536], ["Si", 0.9997, 0.8327, 0.0546], ["Si", 1.0, 0.3342, 0.0535], ["C", 0.1667, 0.5, 0.0672], ["C", 0.3333, 0.8333, 0.0672], ["C", 0.1667, 1.0, 0.0672], ["C", 0.3333, 0.3333, 0.0672], ["C", 0.5, 0.6667, 0.0672], ["C", 0.5, 0.1667, 0.0672], ["C", 0.6667, 0.5, 0.0672], ["C", 0.8333, 0.8333, 0.0672], ["C", 0.6667, 1.0, 0.0672], ["C", 0.8333, 0.3333, 0.0672], ["C", 0.0, 0.6667, 0.0672], ["C", 0.0, 0.1667, 0.0672], ["Si", 0.1667, 0.5, 0.1077], ["Si", 0.3333, 0.8333, 0.1077], ["Si", 0.1667, 1.0, 0.1077], ["Si", 0.3333, 0.3333, 0.1077], ["Si", 0.5, 0.6667, 0.1077], ["Si", 0.5, 0.1667, 0.1077], ["Si", 0.6667, 0.5, 0.1077], ["Si", 0.8333, 0.8333, 0.1077], ["Si", 0.6667, 1.0, 0.1077], ["Si", 0.8333, 0.3333, 0.1077], ["Si", 0.0, 0.6667, 0.1077], ["Si", 0.0, 0.1667, 0.1077], ["C", 0.1667, 0.6667, 0.1211], ["C", 0.3333, 0.0, 0.1211], ["C", 0.1667, 0.1667, 0.1211], ["C", 0.3333, 0.5, 0.1211], ["C", 0.5, 0.8333, 0.1211], ["C", 0.5, 0.3333, 0.1211], ["C", 0.6667, 0.6667, 0.1211], ["C", 0.8333, 0.0, 0.1211], ["C", 0.6667, 0.1667, 0.1211], ["C", 0.8333, 0.5, 0.1211], ["C", 0.0, 0.8333, 0.1211], ["C", 0.0, 0.3333, 0.1211], ["Si", 0.1667, 0.6667, 0.1615], ["Si", 0.3333, 0.0, 0.1615], ["Si", 0.1667, 0.1667, 0.1615], ["Si", 0.3333, 0.5, 0.1615], ["Si", 0.5, 0.8333, 0.1615], ["Si", 0.5, 0.3333, 0.1615], ["Si", 0.6667, 0.6667, 0.1615], ["Si", 0.8333, 0.0, 0.1615], ["Si", 0.6667, 0.1667, 0.1615], ["Si", 0.8333, 0.5, 0.1615], ["Si", 0.0, 0.8333, 0.1615], ["Si", 0.0, 0.3333, 0.1615], ["C", 1.0, 0.5, 0.1748], ["C", 0.1667, 0.8333, 0.1748], ["C", 0.0, 0.0, 0.1748], ["C", 0.1667, 0.3333, 0.1748], ["C", 0.3333, 0.6667, 0.1748], ["C", 0.3333, 0.1667, 0.1748], ["C", 0.5, 0.5, 0.1748], ["C", 0.6667, 0.8333, 0.1748], ["C", 0.5, 1.0, 0.1748], ["C", 0.6667, 0.3333, 0.1748], ["C", 0.8333, 0.6667, 0.1748], ["C", 0.8333, 0.1667, 0.1748], ["Si", 1.0, 0.5, 0.2153], ["Si", 0.1667, 0.8333, 0.2153], ["Si", 0.0, 0.0, 0.2153], ["Si", 0.1667, 0.3333, 0.2153], ["Si", 0.3333, 0.6667, 0.2153], ["Si", 0.3333, 0.1667, 0.2153], ["Si", 0.5, 0.5, 0.2153], ["Si", 0.6667, 0.8333, 0.2153], ["Si", 0.5, 1.0, 0.2153], ["Si", 0.6667, 0.3333, 0.2153], ["Si", 0.8333, 0.6667, 0.2153], ["Si", 0.8333, 0.1667, 0.2153], ["C", 0.1667, 0.6667, 0.2288], ["C", 0.3333, 0.0, 0.2288], ["C", 0.1667, 0.1667, 0.2288], ["C", 0.3333, 0.5, 0.2288], ["C", 0.5, 0.8333, 0.2288], ["C", 0.5, 0.3333, 0.2288], ["C", 0.6667, 0.6667, 0.2288], ["C", 0.8333, 0.0, 0.2288], ["C", 0.6667, 0.1667, 0.2288], ["C", 0.8333, 0.5, 0.2288], ["C", 0.0, 0.8333, 0.2288], ["C", 0.0, 0.3333, 0.2288], ["H", 0.1667, 0.6667, 0.2517], ["H", 0.3333, 0.0, 0.2517], ["H", 0.1667, 0.1667, 0.2517], ["H", 0.3333, 0.5, 0.2517], ["H", 0.5, 0.8333, 0.2517], ["H", 0.5, 0.3333, 0.2517], ["H", 0.6667, 0.6667, 0.2517], ["H", 0.8333, 0.0, 0.2517], ["H", 0.6667, 0.1667, 0.2517], ["H", 0.8333, 0.5, 0.2517], ["H", 0.0, 0.8333, 0.2517], ["H", 0.0, 0.3333, 0.2517], ["O", 0.0066, 0.627, 0.766], ["O", 0.8922, 0.7343, 0.6878], ["Y", 0.1799, 0.1329, 0.6527], ["O", 0.3454, 0.1673, 0.9639], ["Y", 0.5813, 0.8859, 0.7175], ["O", 0.3539, 0.0027, 0.8406], ["Y", 0.8212, 0.9874, 0.7747], ["O", 0.3404, 0.68, 0.621], ["O", 0.3189, 0.8146, 0.7281], ["O", 0.3793, 0.8819, 0.9017], ["O", 0.1508, 0.5768, 0.9139], ["Y", 0.3655, 0.0488, 0.7114], ["O", 0.6856, 0.589, 0.7866], ["O", 0.5933, 0.8814, 0.7916], ["Y", 0.5274, 0.1856, 0.871], ["Y", 0.8358, 0.3522, 0.8352], ["O", 0.8232, 0.6576, 0.6221], ["Y", 0.1893, 0.8194, 0.8673], ["O", 0.4934, 0.4929, 0.6197], ["Y", 0.3198, 0.8509, 0.6499], ["O", 0.1722, 0.6284, 0.6709], ["O", 0.3741, 0.1709, 0.9037], ["Y", 0.9597, 0.391, 0.7694], ["O", 0.5289, 0.1906, 0.7404], ["O", 0.22, 0.5431, 0.7663], ["O", 0.3526, 0.1808, 0.6223], ["Y", 0.9983, 0.352, 0.6502], ["O", 0.2009, 0.9422, 0.6744], ["O", 0.6669, 0.1296, 0.8427], ["Y", 0.6417, 0.6979, 0.9354], ["O", 0.1189, 0.9032, 0.736], ["Ga", 0.1837, 0.7866, 0.756], ["Y", 0.5268, 0.0279, 0.8079], ["Y", 0.1743, 0.983, 0.8091], ["O", 0.4624, 0.624, 0.9005], ["O", 0.756, 0.9129, 0.9102], ["Y", 0.2151, 0.5719, 0.7159], ["O", 0.6919, 0.4787, 0.7327], ["Y", 0.6813, 0.0514, 0.9336], ["Y", 0.8422, 0.6749, 0.8243], ["O", 0.5034, 0.0017, 0.6839], ["Y", 0.5273, 0.3233, 0.936], ["O", 0.2723, 0.855, 0.791], ["O", 0.6467, 0.2143, 0.9094], ["Ga", 0.3355, 0.6923, 0.8991], ["O", 0.1438, 0.8235, 0.9649], ["O", 0.0377, 0.8829, 0.8472], ["Y", 0.97, 0.6364, 0.6532], ["Y", 0.7418, 0.757, 0.6555], ["Y", 0.4889, 0.4516, 0.7127], ["O", 0.7254, 0.7459, 0.8504], ["O", 0.0255, 0.2068, 0.7629], ["Y", 0.6795, 0.0385, 0.6497], ["O", 0.511, 0.4981, 0.9631], ["O", 0.1735, 0.3373, 0.6233], ["O", 0.7818, 0.4345, 0.6713], ["Y", 0.2978, 0.9796, 0.9333], ["O", 0.3281, 0.204, 0.7978], ["O", 0.086, 0.8419, 0.9063], ["Y", 0.5638, 0.3477, 0.7757], ["O", 0.6781, 0.4133, 0.8444], ["O", 0.669, 0.8474, 0.6214], ["O", 0.8286, 0.6858, 0.9655], ["O", 0.0052, 0.5082, 0.9654], ["Y", 0.9733, 0.191, 0.7144], ["O", 0.8385, 0.1666, 0.9647], ["Y", 0.205, 0.6171, 0.8141], ["O", 0.0059, 0.0004, 0.6233], ["O", 0.3308, 0.6633, 0.9644], ["O", 0.8528, 0.1783, 0.6204], ["Y", 0.351, 0.5271, 0.6491], ["Ga", 0.0482, 0.8981, 0.6995], ["O", 0.4963, 0.9923, 0.6207], ["O", 0.4448, 0.6381, 0.7212], ["O", 0.6625, 0.855, 0.9659], ["Y", 0.8868, 0.8515, 0.8861], ["O", 0.8383, 0.2049, 0.6799], ["Y", 0.5086, 0.6516, 0.7717], ["O", 0.1499, 0.8145, 0.6211], ["Y", 0.4993, 0.6313, 0.8541], ["O", 0.6754, 0.3135, 0.6185], ["O", 0.3185, 0.6909, 0.8569], ["O", 0.1653, 0.3476, 0.9635], ["Y", 0.9626, 0.6514, 0.9353], ["O", 0.682, 0.344, 0.9655], ["O", 0.1852, 0.3768, 0.6834], ["O", 0.4119, 0.4184, 0.7574], ["Y", 0.8465, 0.6954, 0.7508], ["O", 0.9979, 0.5029, 0.62], ["O", 0.0469, 0.383, 0.8124], ["Y", 0.2297, 0.3399, 0.7875], ["O", 0.7402, 0.2927, 0.7909], ["O", 0.7604, 0.0882, 0.7369], ["Ga", 0.1669, 0.507, 0.949], ["O", 0.4119, 0.2521, 0.6851], ["O", 0.04, 0.06, 0.692], ["Y", 0.7392, 0.3098, 0.7101], ["O", 0.3837, 0.5469, 0.8131], ["O", 0.9738, 0.4036, 0.723], ["O", 0.7819, 0.6447, 0.909], ["O", 0.018, 0.6162, 0.8365], ["O", 0.491, 0.0024, 0.963], ["O", 0.9418, 0.8708, 0.7894], ["Y", 0.5666, 0.3678, 0.6477], ["O", 0.6888, 0.8897, 0.68], ["O", 0.7174, 0.8065, 0.7459], ["O", 0.5526, 0.5593, 0.6713]]}, "definitions": "The barrier for holes is the channel's valence edge less the insulator's, and that for electrons is the insulator's conduction edge less the channel's. By our own rule, the glass's valence edge passes over one filled level for every 20 anions, which in oxides usually puts it 0.2 to 0.7 eV under the highest, and with nitrogen can put it further. Its conduction edge passes over up to as many empty levels that are spread over fewer than ten atoms.", "run_times": ["r²SCAN and HSE06 on the channel's crystal (8 atoms): 8 s on 16 vCPUs (Intel Xeon).", "melt, quench and vibrations of the glass with PET-MAD, 6 runs (100 atoms): 735 to 2,559 s each on 4 vCPUs (AMD EPYC, Intel Xeon).", "r²SCAN relaxation of the glass in the DFT code, 6 runs (100 atoms): 115 to 402 s each on 16 vCPUs (AMD EPYC, Intel Xeon).", "levels of the glass in the DFT code, once with HSE06 and twice with dielectric-dependent PBE0, 6 runs (100 atoms): 218 to 368 s each on 16 vCPUs (AMD EPYC).", "melt and quench of the insulator on the channel with PET-MAD, 10 runs (275 atoms): 762 to 2,189 s each on 16 vCPUs (AMD EPYC, Intel Xeon).", "r²SCAN relaxation of the stack in the DFT code, 10 runs (371 atoms): 197 to 675 s each on 16 vCPUs (AMD EPYC, Intel Xeon)."]}